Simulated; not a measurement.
{"fragment": "cyclo[C(CHCH2)CHCHCHCH]", "formula": "C7H7", "face": "NiAl(100)", "about": "Part of a network of reactions for the thermal atomic layer deposition of NiAl on itself. The slab was cut from the crystal at rev-vdW-DF2's lattice (a = 2.881 Å), and is 8.6 Å thick, with its lowest 57% of atoms held and Al outermost. In rev-vdW-DF2 its surface energy is 26% above that of the lowest face that was tried, (110), at chemical potentials midway between those of the film's equilibria with its two neighbouring solids. In rev-vdW-DF2's tests of this slab with Cl, CO and an adatom, a finer k-mesh than the energies' moved an energy of adsorption by up to 0.02 eV (1.4%), a wider cell (where the site was the same) by 0.007 eV (0.4%), and more held layers by 0.03 eV (1.9%), where the percentages are of those energies' mean size.", "method": "Plane-wave PAW DFT. rev-vdW-DF2 made the structures and vibrations, from starts that learned potentials proposed, and r²SCAN+rVV10, optB88-vdW and RPBE are single points on those structures. optB88-vdW is close kin to rev-vdW-DF2, so their agreement shows little, and RPBE has no dispersion, so it binds large fragments too weakly. A star marks what is adsorbed. Each fragment is alone in its cell on a clean face, where a film that grows is crowded and rough. Energies are electronic, with no zero-point energy unless they say so. The slab is Al48Ni36, with its lowest 48 atoms held, in a cell of 1.00 nm² by 25 Å, with a dipole correction. Its k-mesh is 2×2 shifted for structures and 3×3 shifted for energies, which are extrapolated from a Gaussian smearing of 0.2 eV. Each energy had a search for lower electronic states. rev-vdW-DF2's also tested for a magnet, and the other methods have spin only where it found one. Free molecules and solids were relaxed in rev-vdW-DF2 too, in cells and meshes of their own, and each method has one cutoff for them and the slab. Atoms count as bonded within 1.22 times the sum of their covalent radii plus 0.1 Å, and hollows of different stacking aren't told apart. Wavenumbers are with the slab held still, so by the reduced mass the stretch of a bond to one of its atoms is too low, by up to about half where that atom is much the lighter.", "search": "The learned potential PET-MAD relaxed 112 starts, which were made by docking it at random sites. It then tried 96 changes to the lowest. Another learned potential relaxed 144 more starts. DFT relaxed 4 of the proposed structures.", "known_errors": ["Against 9 binding energies of H, O and small molecules on Ru, Rh and Ir, derived from measurements, the mean absolute error was 0.33 eV (29% of the mean size) in rev-vdW-DF2, 0.49 (43%) in r²SCAN+rVV10, 0.33 (29%) in optB88-vdW and 0.29 (25%) in RPBE. In rev-vdW-DF2, all of them were too strong. RPBE's error is mostly that of NH₃ and two alkanes, which it binds too weakly or not at all. In rev-vdW-DF2, 7 differences between them of over 0.2 eV (0.61 on average) were 25% off, and 100% had the right sign. So rev-vdW-DF2 missed our pass mark (0.2 eV and 25%, with differences under 50% off and 85% right in sign). Trends between faces are barely tested. No measured case had a halogen, a precursor or a large ligand, or was on Mo or a compound.", "A random 75 early fragments were searched again, about three times as hard and from another seed. In rev-vdW-DF2 that found a state over 0.1 eV lower (3% of a mean formation energy) in 6 of them, by at most 0.8 eV. The larger ones among them had had about 50 to 65 starts on PET-MAD, where later ones have 112."], "first_starts_that_became_something_else_on_PET-MAD": {"cyclo[C(CHCH2)CCHCHCH]* + H*": 4, "cyclo[C(CCH2)CHCHCHCH]* + H*": 2, "[CH2][CH]1[C]2[CH][CH][CH][CH]21*": 1, "[CH]1[CH][C]2[CH][CH2][CH]2[CH]1*": 1, "others": 2}, "formation_energy_eV": {"reaction": "7 CH4(g) → cyclo[C(CHCH2)CHCHCHCH]* + 10.5 H2(g)", "rev-vdW-DF2": 5.05, "r²SCAN+rVV10": 5.84, "optB88-vdW": 4.99, "RPBE": 7.27, "range": "2.28 eV, 39% of their mean size (0.85 eV without RPBE)", "signs": "agree"}, "in_rev-vdW-DF2": {"bonded": "C to 1 Al (×6)", "bonds_to_the_slab_Å": {"C1–Al(s)": [2.09], "C4–Al(s)": [2.2], "C6–Al(s)": [2.46], "C7–Al(s)": [2.11], "C9–Al(s)": [2.49], "C13–Al(s)": [2.19]}, "own_bonds_Å": {"C1–C4": 1.51, "C4–C6": 1.4, "C6–C7": 1.48, "C7–C9": 1.49, "C9–C11": 1.38, "C6–C13": 1.5, "C11–C13": 1.47}, "bader_charge_e": -2.23, "bader_charges_e": {"C1": -0.58, "C4": -0.37, "C6": -0.1, "C7": -0.5, "C9": -0.23, "C11": -0.15, "C13": -0.47}, "work_function_eV": {"clean": 4.22, "with_it": 3.72}, "largest_move_of_a_slab_atom_Å": 0.19, "poses_and_their_eV_above_it_on_the_structures_mesh": [["C to 1 Al (×6)", 0.0], ["C to 1 Al (×7)", 0.11]], "structure_Å": "C1 0.00 0.00 2.06; H2 0.32 -0.80 2.75; H3 -0.97 0.39 2.42; C4 1.06 1.08 2.01; H5 2.08 0.75 2.23; C6 0.86 2.47 2.05; C7 -0.44 3.18 1.99; H8 -1.25 2.75 2.60; C9 -0.11 4.60 2.23; H10 -0.85 5.37 2.45; C11 1.26 4.77 2.30; H12 1.77 5.71 2.53; C13 1.95 3.50 2.07; H14 2.85 3.28 2.66; Al(s) -0.32 -0.81 0.16; Al(s) 1.28 1.46 -0.15; Al(s) -1.12 3.05 0.00; Al(s) 0.43 5.46 -0.05; Al(s) 2.79 3.81 0.07"}, "run_times": ["a search for a fragment's poses with the learned potential PET-MAD (98 atoms): 1,116 s on 16 vCPUs (Intel Xeon).", "relaxations with a learned potential, and not DFT (98 atoms): 39 s on one shared H100.", "rev-vdW-DF2 relaxation of a slab, 5 runs (84 to 98 atoms): 53 to 195 s each on 16 vCPUs (AMD EPYC, Intel Xeon).", "rev-vdW-DF2 single point on a slab, with a search for lower electronic states, 3 runs (84 to 98 atoms): 25 to 516 s each on 16 vCPUs (AMD EPYC, Intel Xeon).", "r²SCAN+rVV10 single point on a slab, with a search for lower electronic states, 2 runs (84 to 98 atoms): 143 to 214 s each on 16 vCPUs (AMD EPYC, Intel Xeon).", "optB88-vdW single point on a slab, with a search for lower electronic states, 2 runs (84 to 98 atoms): 37 to 73 s each on 16 vCPUs (AMD EPYC, Intel Xeon).", "RPBE single point on a slab, with a search for lower electronic states, 2 runs (84 to 98 atoms): 51 to 58 s each on 16 vCPUs (Intel Xeon).", "rev-vdW-DF2 force constants of an adsorbate by finite differences in the DFT code, 3 runs (98 atoms): 424 to 868 s each on 16 vCPUs (AMD EPYC, Intel Xeon)."]}